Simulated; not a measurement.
{"formula": "Ag3Zn4", "space_group": "Immm", "property": "relaxed structure and formation energy", "method": {"name": "r²SCAN", "program": "dft", "known_error": "On alloys and other crystals with few anions or none in our tests, it missed measured formation enthalpies by 0.05 eV per atom and volumes by 1.5% on average. Its competing phases and elements may have used any of our builds. Put on one zero, their energies agreed within 0.13 meV per atom in nine of ten, but about one magnetic run in fifty ended in another state."}, "notes": ["DFT took every step of the relaxation. No distortion of lower symmetry was looked for, except any that an order of spins or orbitals brings, so the crystal may be unstable against one.", "The hull is built from a list of measured and predicted phases of these elements, in the same method. Most of those were relaxed by a learned potential and then loosely by DFT, which in a few left the potential's cell as it was.", "In our tests the cohesive energies of 22 transition metals missed by 0.4 eV per atom on average, and a compound carries its elements' errors in proportion.", "The states at the Fermi level are averaged over about 0.1 eV.", "A label such as Ag1 counts that element's sites, in the structure's order.", "The formation energy is relative to fcc Ag and hcp Zn."], "caution": "Some of these results are doubtful; see the notes after them.", "values": {"formation_energy_eV_per_atom": -0.022, "energy_above_hull_meV_per_atom": 29, "cohesive_energy_eV_per_atom": 2.09, "band_gap_eV": 0.0, "states_at_fermi_level_per_eV_per_atom": 0.22, "unenhanced_sommerfeld_coefficient_mJ_per_K2_per_mol_of_atoms": 0.52, "density_g_per_cm3": 9.07, "volume_Å3_per_atom": 15.31, "magnetic_order": "none", "dimensions_of_bonding": 3, "is_polar": false, "nearest_neighbours_Å": {"Zn–Zn": 2.68, "Ag–Zn": 2.73}, "neighbours": {"Ag1": "8 Zn at 2.73 Å and 4 Ag (2 at 2.98 and 2 at 3.00 Å) [cuboctahedron]", "Ag2": "9 Zn (4 at 2.73, 4 at 2.74 and 1 at 2.88 Å) and 3 Ag (2 at 2.98 and 1 at 3.00 Å) [cuboctahedron]", "Zn1": "7 Zn (4 at 2.68, 2 at 2.98 and 1 at 3.00 Å) and 5 Ag (4 at 2.73 and 1 at 2.88 Å) [cuboctahedron]", "Zn2": "8 Ag (4 at 2.73 and 4 at 2.74 Å) and 4 Zn (3 at 2.98 and 1 at 3.00 Å) [cuboctahedron]"}, "lowest_mixture_of_other_formulas": [{"formula": "Ag6Zn7", "space_group": "R-3m", "share_of_atoms": 0.743, "formation_energy_eV_per_atom": -0.052, "structure_is_from": "Alexandria"}, {"formula": "AgZn2", "space_group": "Fd-3m", "share_of_atoms": 0.257, "formation_energy_eV_per_atom": -0.048, "structure_is_by_analogy": true}], "energy_above_that_mixture_meV_per_atom": 29, "lower_form_from_a_second_start": {"space_group": "I4/mmm", "cell": {"a": 3.123, "c": 21.935}, "sites": [["Ag", "2a", 0, 0, 0], ["Ag", "4e", 0, 0, 0.1447], ["Zn", "4e", 0, 0, 0.2829], ["Zn", "4e", 0, 0, 0.428]]}}, "structure": {"cell": {"a": 2.984, "b": 3.46, "c": 20.754}, "sites": [["Ag", "2a", 0, 0, 0], ["Ag", "4i", 0, 0, 0.1447], ["Zn", "4i", 0, 0, 0.2835], ["Zn", "4i", 0, 0, 0.4281]], "relaxed_in": "r²SCAN", "before_relaxation": {"source": "a calculated one from the Alexandria database", "space_group": "Immm", "cell": {"a": 2.878, "b": 3.824, "c": 20.353}, "sites": [["Ag", "2a", 0, 0, 0], ["Ag", "4i", 0, 0, 0.1448], ["Zn", "4i", 0, 0, 0.2845], ["Zn", "4i", 0, 0, 0.4282]]}}, "notes_on_the_results": {"notes": ["Started from a learned potential's guess instead, DFT relaxes the crystal into another form, with space group I4/mmm and 15.28 Å³ per atom, which is 4 meV per atom lower.", "Neighbours in that form: Ag1 has 8 Zn at 2.71 Å and 6 Ag (4 at 3.12 and 2 at 3.17 Å). Ag2 has 9 Zn (8 at 2.72 and 1 at 3.03 Å) and 5 Ag (4 at 3.12 and 1 at 3.17 Å). Zn1 has 9 Zn (4 at 2.64, 4 at 3.12 and 1 at 3.18 Å) and 5 Ag (4 at 2.72 and 1 at 3.03 Å). Zn2 has 8 Ag (4 at 2.71 and 4 at 2.72 Å) and 6 Zn (4 at 3.12, 1 at 3.16 and 1 at 3.18 Å).", "The other values and the later notes are of the crystal, and not of that form.", "Another structure of this formula, one from OQMD in space group P6_3/m, lies 11 meV per atom below the crystal. That structure has a formation energy of −0.032 eV per atom and 15.4 Å³ per atom, and is listed with 14 atoms in its primitive cell. On its own mesh of k-points, that structure's gap is zero in r²SCAN.", "No lower state came from starting with parallel spins."]}, "run_times": {"relaxation_and_ground_state": ["The learned potential PET-MAD, first guess at the structure, which DFT may not use (7 atoms): 21 s on 4 vCPUs (Intel Xeon).", "r²SCAN single point, 9 runs (7 atoms): from 7 s (288 k-points, light settings) to 18 s (288 k-points, spin-polarised, light settings) on 4 vCPUs, summing to 1.8 min.", "r²SCAN relaxation, 6 runs (7 atoms): from 5 s (400 k-points, 2 steps) to 28 s (400 k-points, 22 steps) on 16 vCPUs, summing to 80 s.", "r²SCAN relaxation (7 atoms, 144 k-points, 5 steps): 25 s on 4 vCPUs (Intel Xeon).", "r²SCAN single point with band energies (7 atoms, 392 k-points, bands at 398 k-points): 10 s on 16 vCPUs (AMD EPYC).", "Together these used 34 vCPU-minutes."]}}